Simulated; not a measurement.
{"formula": "SrPd3Ga9", "space_group": "C2/m", "property": "orbital make-up of the electronic states", "method": {"name": "r²SCAN, with Löwdin's projections of the states", "program": "our DFT code", "known_error": "In our tests on 61 crystals, our DFT code and VASP agreed within 0.05 eV on a centre and 1 point on a share nine times in ten, but another choice of orbitals often changes a share by 10 to 60% of itself, and typically moves a centre by 0.1 eV, or by 0.3 for an early metal's d and 0.7 for a metal's p."}, "notes": ["Our DFT code projects the states on free atoms' orbitals, made orthogonal by Löwdin's method, and our own script averages over energy, so counts and shares are approximate.", "A shell's centre is the mean energy of the middle 80% of its filled states, over all its element's atoms, and its marks are the means around their 10% and 90% points. Its count includes its share of the bonds, so a formally empty shell has one too.", "Energies are from the Fermi level, and states are counted down to −12 eV, or −17 for Ga 4s and Ga 4p. A shell may have gaps between its marks, so its centre is a mean and needn't be a level. Weight in a distant band can pull a mark far out, and the centre too.", "Densities of states are of both spins, and are converged to about 5%, except beside narrow peaks and in dips. Those at the Fermi level are averaged over about 0.1 eV, so beside a steep edge they take in its tail.", "The rest of the states lies in shells that aren't named, such as most elements' outer s, or in no orbital, as between the atoms. Most metals' empty p shells aren't projected on, so their neighbours' counts and shares take in part of that weight.", "The empty d shell of Sr is projected on for the shares, and not for the counts.", "The d shell of Sr is wide enough to take in part of the neighbours' states, so its weight at the Fermi level can be too high."], "values": {"filled_shells": {"Pd 4d": {"electrons_per_atom": 9.3, "centre_eV": -3.78, "lower_mark_eV": -5.7, "upper_mark_eV": -2.0}, "Ga 4s": {"electrons_per_atom": 1.1, "centre_eV": -6.38, "lower_mark_eV": -10.2, "upper_mark_eV": -1.3}, "Ga 4p": {"electrons_per_atom": 2.1, "centre_eV": -4.08, "lower_mark_eV": -8.9, "upper_mark_eV": -0.8}}, "states_at_the_fermi_level_per_eV_per_atom": 0.27, "mean_states_per_eV_per_atom_in_ranges_from_the_fermi_level": {"−1.5 to 0 eV": 0.35, "−0.3 to 0 eV": 0.31, "0 to 0.3 eV": 0.27, "0 to 1.5 eV": 0.32}, "shares_at_the_fermi_level_percent": {"Ga 4p": 48, "Ga 4s": 24, "Pd 4d": 16, "Sr 4d": 7, "the rest": 5}, "states_at_the_fermi_level_per_eV_per_atom_of_its_element": {"Sr 4d": 0.26, "Pd 4d": 0.19, "Ga 4s": 0.095, "Ga 4p": 0.19}}, "structure": {"cell": {"a": 5.475, "b": 12.702, "c": 6.896, "beta": 111.93}, "sites": [["Sr", "2a", 0, 0, 0], ["Pd", "2d", 0, 0.5, 0.5], ["Pd", "4e", 0.25, 0.25, 0], ["Ga", "2c", 0, 0, 0.5], ["Ga", "8j", 0.1025, 0.3899, 0.2148], ["Ga", "8j", 0.1797, 0.1797, 0.3479]], "relaxed_in": "r²SCAN", "starting_structure": "a calculated one from the Alexandria database"}, "ground_state": {"method": "r²SCAN", "program": "our DFT code", "energy_above_hull_meV_per_atom": 111, "magnetic_order": "none"}, "notes_on_the_results": {"notes": ["Within 1.5 eV of the Fermi level the density of states, per eV and atom and averaged over about 0.1 eV, is highest (0.42) at −1.40 eV. Within 1.5 eV of the Fermi level it is lowest (0.26) at +0.10 eV."]}, "run_times": {"this_property": ["Our DFT code, r²SCAN single point with density of states, 2 runs (13 atoms, 384 k-points, 2,156-point k-mesh for the density of states): 77 s to 1.9 min each on 16 vCPUs (Intel Xeon).", "Of these, the runs added for the analysis of the shells (methods run: r²SCAN) used 21 vCPU-minutes.", "Of these, the runs added for the analysis of the Fermi level (methods run: r²SCAN) used 31 vCPU-minutes.", "A calculation may also rest on runs that weren't added for it."]}}